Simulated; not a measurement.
{"formula": "CeRu4P12", "space_group": "Im-3", "property": "surface energy and band edges", "of": {"face": "(1 0 0)", "terminations": ["4 P, with 4 Ru at 0.86 Å beneath it as cut", "CeP4, with 4 P at 1.16 Å beneath it as cut"]}, "method": {"name": "r²SCAN on a slab, with HSE06 for the band edges that are marked so", "program": "dft", "known_error": "Magnets with a gap are untested, and on ten faces of other crystals ionisation energies were on average 0.8 eV too low in r²SCAN and 0.4 eV off in HSE06, and up to 1.7 and 1.1 too low."}, "notes": ["The slab was started in the crystal's magnetic order, and no other was tried at the face.", "Its f electrons can settle in other orbitals than the crystal's, which isn't checked directly. In our tests that moved a metal's surface energy by about 0.1 J/m², and made an oxide's far too high.", "The band edges given are the crystal's own.", "Broken P–P bonds may be left dangling, and a face that rebonds can have a far lower energy and other band edges.", "The surface stress is rough: in our test on one face of a metal, it went from 0.8 to 1.9 N/m with the mesh and the thickness.", "The moments are sizes, for each element's outermost atoms, however deep those lie. Each is within a sphere whose radius is about 0.4 of its atom's shortest bond, so a change in that bond at the face changes the value by that alone.", "The slab's two sides differ, so its energy and stress are their means, and any pair of numbers is in the order of the terminations.", "The slab's atoms weren't shaken in DFT, so any distortion that orders the orbitals at the face may have been missed. In our tests with a U on six faces whose ions have a choice of orbitals, shaking lowered two surface energies, by 12 and 23%.", "The slab is bare and stoichiometric. A learned potential (PET-OMat) chose its cut and starting positions, from which r²SCAN relaxed it, with its middle held. A reconstruction may have been missed.", "The remaining notes are on the crystal's structure and ground state.", "r²SCAN leaves the 4f electron of trivalent Ce at the Fermi level, which can make an insulator a metal. A partly filled 4f shell has several states in r²SCAN, and a calculation can end in one that is up to 0.1 eV per atom above the lowest.", "In our tests on intermetallic compounds and pnictides of trivalent Ce, HSE06 narrowed the gap in over a third, and widened it in most others. So the gap in r²SCAN can be too wide as well as too narrow.", "r²SCAN can choose the wrong magnetic order, or give one to a crystal that really has none."], "caution": "Some of these results are doubtful; see the notes after them.", "values": {"mean_surface_energy_J_per_m2": 1.4, "ionisation_energy_eV": [5.16, 4.77], "electron_affinity_eV": [4.75, 4.36], "ionisation_energy_hse06_eV": [5.14, 4.83], "electron_affinity_hse06_eV": [4.81, 4.5], "work_function_eV": [4.91, 4.52], "mean_tensile_surface_stress_averaged_over_directions_N_per_m": 0.1, "outer_atoms_move_out_from_slab_middle_A": [{"P": -0.21}, {"Ce": -0.24, "P": 0.04}], "moment_within_spheres_of_topmost_atoms_μB": [{"Ce": 0.39}, {"Ce": 0.93}], "their_moment_within_spheres_in_the_crystal_μB": [{"Ce": 0.69}, {"Ce": 0.69}]}, "structure": {"cell": {"a": 8.065}, "sites": [["Ce", "2a", 0, 0, 0], ["Ru", "8c", 0.25, 0.25, 0.25], ["P", "24g", 0, 0.1436, 0.3567]], "relaxed_in": "r²SCAN", "starting_structure": "a calculated one from the Materials Project", "slab": {"atoms": 102, "thickness_A": 24.2, "surface_cell": {"a": 8.06, "b": 8.06, "gamma": 90.0}}}, "ground_state": {"method": "r²SCAN", "program": "dft", "energy_above_hull_meV_per_atom": 0, "magnetic_order": "antiferromagnetic", "kind_of_order_is_decided_in_this_method": false}, "notes_on_the_results": {"notes": ["Those differ slightly, which adds to the error of any difference between the runs, and can by itself fail a check.", "The slab has no gap. That may be because its faces have states of their own or charge passes between them, but also because its d or f electrons have filled other orbitals than in the crystal, so all its values are doubtful.", "HSE06 was run on a mesh that is coarse for a slab with no gap, so its band edges are less sure.", "The cut breaks 6.1 Ce–P (3.10 Å), 6.1 P–P (2.31 to 2.32 Å) and 6.1 Ru–P (2.35 Å) bonds per nm², besides 6.1 Ce–Ru (3.49 Å) contacts, for the two new faces together.", "The remaining notes are on the crystal's structure and ground state.", "The magnetic order is undecided, since the states that were compared may fill their orbitals differently."]}, "run_times": {"this_property": ["The learned potential PET-OMat, first guess at the structure, which DFT may not use (34 atoms): 12 s on 4 vCPUs (Intel Xeon).", "The learned potential PET-OMat, screening and relaxations of candidate slabs, 5 runs: from 9 s (at most 96 atoms) to 3.7 min (at most 200 atoms, 5 faces) on 16 vCPUs (AMD EPYC), summing to 8.7 min.", "r²SCAN single point, 9 runs (spin-polarised): from 28 s (34 atoms, 80 k-points) to 6.8 min (102 atoms, 49 k-points, cell with vacuum) on 16 vCPUs (AMD EPYC), summing to 32 min.", "r²SCAN single point (34 atoms, 420 k-points, spin-polarised): 7.2 min on 4 vCPUs (AMD EPYC 9R45).", "r²SCAN single point, 8 runs (spin-polarised, cell with vacuum): from 13 min (204 atoms, 9 k-points) to 60 min (204 atoms, 20 k-points) on 32 vCPUs, summing to 4.0 h.", "r²SCAN single point, 4 runs (spin-polarised): from 2.7 min (34 atoms, 441 k-points) to 55 min (68 atoms, 6 k-points, cell with vacuum) on 16 vCPUs, summing to 1.9 h.", "r²SCAN single point, 2 runs (68 atoms, spin-polarised, cell with vacuum): 3.7 min (49 k-points) and 4.9 min (35 k-points) on one H100 GPU.", "r²SCAN single point, 7 runs (spin-polarised, cell with vacuum): from 16 min (68 atoms, 6 k-points) to 8.5 h (102 atoms, 35 k-points) on 32 vCPUs, summing to 23 h.", "r²SCAN relaxation in a fixed cell, 2 runs (spin-polarised, cell with vacuum): 11 min (68 atoms, 9 k-points, 5 steps) and 81 min (102 atoms, 25 k-points, 4 steps) on 16 vCPUs (AMD EPYC).", "r²SCAN relaxation in a fixed cell, 3 runs (68 atoms, spin-polarised, cell with vacuum): from 91 s (25 k-points, 4 steps) to 7.5 min (20 k-points, 4 steps) on one H100 GPU, summing to 15 min.", "r²SCAN relaxation in a fixed cell, 4 runs (spin-polarised, cell with vacuum): from 72 min (68 atoms, 6 k-points, 7 steps) to 6.1 h (102 atoms, 20 k-points, 6 steps) on 32 vCPUs, summing to 17 h.", "HSE06 single point with band energies, 2 runs (34 atoms, 3×3×3 k-mesh, bands at 3 k-points, spin-polarised): 5.6 to 7.3 min each on 32 vCPUs (AMD EPYC).", "PBEsol+U single point, 2 runs (34 atoms, 2×2×2 k-mesh, spin-polarised): 33 to 52 s each on 4 vCPUs (AMD EPYC).", "PBEsol+U search for the lowest filling of the orbitals (34 atoms, 2×2×2 k-mesh, spin-polarised, light settings): 61 s on 4 vCPUs (AMD EPYC).", "r²SCAN single point with band energies (34 atoms, 3×3×3 k-mesh, bands at 1 k-point, spin-polarised): 26 s on 4 vCPUs (AMD EPYC).", "r²SCAN single point with band energies (34 atoms, 54 k-points, bands at 1 k-point, spin-polarised): 11 s on 16 vCPUs (AMD EPYC).", "HSE06 single point, with its SCF unconverged, 7 runs (spin-polarised, cell with vacuum): from 9.3 min (68 atoms, 6 k-points) to 4.6 h (136 atoms, 4 k-points) on 32 vCPUs, summing to 14 h.", "HSE06 single point (68 atoms, 9 k-points, spin-polarised, cell with vacuum): 6.1 h on 32 vCPUs (AMD EPYC).", "r²SCAN single point, with its SCF unconverged, 3 runs (102 atoms, 35 k-points, spin-polarised, cell with vacuum): 74 to 86 min each on 32 vCPUs, summing to 4.0 h.", "r²SCAN single point, with its SCF unconverged, 5 runs (spin-polarised, cell with vacuum): from 13 min (68 atoms, 6 k-points) to 65 min (68 atoms, 35 k-points) on 16 vCPUs (AMD EPYC), summing to 2.8 h.", "r²SCAN relaxation in a fixed cell, with its SCF unconverged, 6 runs (spin-polarised, cell with vacuum): from 15 min (68 atoms, 6 k-points) to 2.5 h (102 atoms, 20 k-points) on 16 vCPUs (AMD EPYC), summing to 7.5 h.", "HSE06 single point, unfinished, 2 runs (68 atoms, 6 k-points, spin-polarised, cell with vacuum): 9.4 to 13 h each on 32 vCPUs.", "r²SCAN relaxation in a fixed cell, 2 runs (136 atoms, 4 k-points, spin-polarised, cell with vacuum): 11 min (8 steps) and 14 min (9 steps) on 16 vCPUs (AMD EPYC).", "r²SCAN relaxation in a fixed cell, 4 runs (12 k-points, spin-polarised, cell with vacuum): from 10 min (136 atoms, 5 steps) to 46 min (204 atoms, 7 steps) on 32 vCPUs, summing to 1.9 h.", "Together these used 3214 vCPU-hours and 24 min of an H100.", "These runs were for 5 cuts of its faces together."]}}